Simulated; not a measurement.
{"formula": "NiGa2TeO6", "space_group": "C2/c", "property": "magnetic ground state among collinear orders", "method": {"name": "r²SCAN+U (U = 2.4 eV on Ni)", "program": "dft", "known_error": "On oxides and halides with a U in our tests, it told rightly whether a magnet has a net moment or is an antiferromagnet in 158 of 184, missed measured ordered moments by 0.3 μB on average, and gave an order to 10 of 11 that really have none. Its competing phases and elements may have used any of our builds. Put on one zero, their energies agreed within 0.13 meV per atom in nine of ten, but about one magnetic run in fifty ended in another state."}, "notes": ["The moments are spins alone, and a site's is that within a sphere whose radius is about 0.4 of its atom's shortest bond.", "A label such as O1 counts that element's sites, in the structure's order.", "The values with spin–orbit coupling rest on a further run, with no atom moved and the spins started along c. All the others leave it out.", "In our tests on oxides of divalent Mn or Ni, the gap in r²SCAN with a U was mostly too narrow, by up to 1.8 eV."], "caution": "Some of these results are doubtful; see the notes after them.", "structure": {"cell": {"a": 10.397, "b": 8.547, "c": 5.471, "beta": 102.75}, "sites": [["Ni", "4e", 0, 0.0897, 0.25], ["Ga", "8f", 0.2136, 0.4002, 0.2669], ["Te", "4e", 0, 0.7159, 0.25], ["O", "8f", 0.0991, 0.1067, 0.638], ["O", "8f", 0.1169, 0.2355, 0.1027], ["O", "8f", 0.1661, 0.4288, 0.5644]], "relaxed_in": "r²SCAN+U (U = 2.4 eV on Ni)", "starting_structure": "a calculated one from the Alexandria database"}, "values": {"magnetic_order": "antiferromagnetic", "kind_of_order_is_decided_in_this_method": true, "net_moment_μB_per_formula_unit": 0.0, "site_moments_μB": {"Ni": [1.7, -1.7], "O1": [0.06, -0.06, 0.0], "O2": [0.03, -0.03]}, "with_spin_orbit": {"sizes_of_spin_moments_μB": {"Ni": 1.7}}, "without_it_on_the_same_k_points": {"sizes_of_spin_moments_μB": {"Ni": 1.7}}, "list_of_orders": [{"order": "the ground state's order (spins opposed in half of the Ni–Ni pairs at 3.14 Å and all at 5.98 Å)", "energy_meV_per_magnetic_atom": -0.7}, {"order": "spins opposed in half of the Ni–Ni pairs at 3.14 Å and none at 5.98 Å", "energy_meV_per_magnetic_atom": -0.6}, {"order": "spins opposed in none of the Ni–Ni pairs at 3.14 Å and half at 5.98 Å", "energy_meV_per_magnetic_atom": -0.5}, {"order": "spins opposed in none of the Ni–Ni pairs at 3.14 Å and all at 5.98 Å", "energy_meV_per_magnetic_atom": -0.5}, {"order": "parallel spins", "energy_meV_per_magnetic_atom": 0}, {"order": "spins opposed in all of the Ni–Ni pairs at 3.14 Å and all at 5.98 Å", "energy_meV_per_magnetic_atom": 1.2}]}, "ground_state": {"method": "r²SCAN+U", "program": "dft", "energy_above_hull_meV_per_atom": 57}, "notes_on_the_results": {"notes": ["By their coarse meshes of k-points, the list's energies can be several meV off.", "Spins are opposed in half of the Ni–Ni pairs at 3.14 Å. The spins form (1 1 −1) layers 1.4 to 3.0 Å apart, two up and two down.", "This is the lowest state found from 11 collinear starts. The list's distances and energies, per Ni, are from rougher runs with fewer k-points, on the structure relaxed from parallel spins. With the full k-points, and relaxed only where that promised a gain, this state lies 0.7 meV per Ni below parallel spins. Relaxing this order promised next to no gain, so its structure is the one to which the parallel start relaxed. The list leaves out further states, from −0.5 up."]}}